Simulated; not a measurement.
{"formula": "CaCeY2N4", "space_group": "P2/m", "property": "Bader charges", "method": {"name": "r²SCAN, with Bader's analysis of the density", "program": "our DFT code", "known_error": "In our tests on over 100 crystals, our DFT code's and VASP's mean charges of an element differed by 0.01 e in the median, and by about 0.3 e at most, in perchlorates, where our DFT code's match a calculation with all the electrons."}, "notes": ["A Bader charge is not an oxidation state: in a salt it's usually smaller, and in an alloy it also counts how the atoms share the space.", "Our own script averages the atoms' charges, and gives any maximum of the density on a bond between two like atoms of a non-metal or metalloid to those atoms."], "structure": {"cell": {"a": 5.998, "b": 3.515, "c": 6.031, "beta": 108.41}, "sites": [["Ca", "1a", 0, 0, 0], ["Ce", "1e", 0.5, 0.5, 0], ["Y", "1f", 0, 0.5, 0.5], ["Y", "1g", 0.5, 0, 0.5], ["N", "2m", 0.2533, 0, 0.7438], ["N", "2n", 0.2696, 0.5, 0.254]], "relaxed_in": "r²SCAN", "starting_structure": "a calculated one from the Alexandria database"}, "values": {"mean_charges_e": {"Ca": 1.45, "Ce": 1.96, "Y": 1.98, "N": -1.84}, "mean_basin_volumes_Å3": {"Ca": 11.9, "Ce": 16.8, "Y": 13.2, "N": 16.4}}, "ground_state": {"method": "r²SCAN", "program": "our DFT code", "energy_above_hull_meV_per_atom": 32, "magnetic_order": "none"}, "notes_on_the_results": {"notes": ["The remaining notes are on the crystal's structure and ground state.", "At its size, the gap in r²SCAN is typically 20 to 40% too narrow, by our tests, and can be under half the real one."]}, "run_times": {"this_property": ["Our DFT code, r²SCAN single point with Bader charges (8 atoms, 320 k-points): 48 s on 4 vCPUs (Intel Xeon)."]}}